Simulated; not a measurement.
{"formula": "La2Au3Sn", "space_group": "Pmm2", "property": "plasma frequency and Fermi velocity", "method": {"name": "r²SCAN", "program": "The DFT code and BoltzTraP2 26.3.1", "known_error": "In our tests on 28 metals, its plasma frequencies missed the measured ones by 13% in the median and were mostly too high, most of all in the magnets Fe and FeSn, at 1.7 and 2.6 times the measured."}, "notes": ["BoltzTraP2 interpolated the bands from 602 irreducible k-points. The sums over the Fermi surface are at 300 K, without spin–orbit coupling. The plasma frequency is Drude's, unscreened. All electrons are taken to have one mean free path λ, which isn't calculated. Correlations that make electrons heavier are left out."], "values": {"plasma_frequency_eV": 3.38, "rms_fermi_velocity_1e5_m_per_s": 4.4, "resistivity_times_mean_free_path_1e-16_ohm_m2": 21.2, "lowest_plasma_frequency_eV": 2.54, "highest_plasma_frequency_eV": 4.16, "resistivity_times_mean_free_path_along_best_axis_1e-16_ohm_m2": 14.8, "resistivity_times_mean_free_path_along_worst_axis_1e-16_ohm_m2": 36.3}, "structure": {"cell": {"a": 3.78, "b": 4.712, "c": 8.481}, "sites": [["La", "1a", 0, 0, 0], ["La", "1b", 0, 0.5, 0.4644], ["Au", "1c", 0.5, 0, 0.3172], ["Au", "1c", 0.5, 0, 0.6444], ["Au", "1d", 0.5, 0.5, 0.1412], ["Sn", "1d", 0.5, 0.5, 0.8087]], "relaxed_in": "r²SCAN", "starting_structure": "a calculated one from the Alexandria database"}, "ground_state": {"method": "r²SCAN", "program": "dft", "energy_above_hull_meV_per_atom": 17, "magnetic_order": "none"}, "notes_on_the_results": {"notes": ["The plasma frequency is 4.16 eV along a, 3.24 along b and 2.54 along c, with a root mean square of 3.38. On their own k-mesh, these sums have 0.57 states per eV and atom at the Fermi level.", "The resistivity times λ is 14.8 × 10⁻¹⁶ Ω m² along a, 21.5 along b and 36.3 along c, with a harmonic mean of 21.2."]}, "run_times": {"this_property": ["r²SCAN single point with band energies (6 atoms, 288 k-points, bands at 100 k-points): 29 s on 4 vCPUs (AMD EPYC).", "r²SCAN single point with band energies, 4 runs (6 atoms, 288 k-points): from 13 s (bands at 245 k-points) to 19 s (bands at 320 k-points) on 16 vCPUs (AMD EPYC), summing to 65 s.", "BoltzTraP2, band interpolation and Boltzmann transport, 3 runs (6 atoms, 6 bands): from 6 s (100 irreducible k-points) to 10 s (602 irreducible k-points) on 4 vCPUs (AMD EPYC), summing to 23 s.", "Together these used 21 vCPU-minutes."]}}